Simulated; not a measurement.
{"formula": "PdAuGa4", "space_group": "I4_1/amd", "property": "Bader charges", "method": {"name": "r²SCAN, with Bader's analysis of the density", "program": "our DFT code", "known_error": "In our tests on over 100 crystals, our DFT code's and VASP's mean charges of an element differed by 0.01 e in the median, and by about 0.3 e at most, in perchlorates, where our DFT code's match a calculation with all the electrons."}, "notes": ["A Bader charge is not an oxidation state: in a salt it's usually smaller, and in an alloy it also counts how the atoms share the space.", "Our own script averages the atoms' charges, and gives any maximum of the density on a bond between two like atoms of a non-metal or metalloid to those atoms.", "Electrons between the atoms, as in an electride, count as an atom's unless the density has a maximum there.", "The values leave out spin–orbit coupling."], "structure": {"origin_choice": 2, "cell": {"a": 6.026, "c": 11.955}, "sites": [["Pd", "4a", 0, 0.75, 0.125], ["Au", "4b", 0, 0.25, 0.375], ["Ga", "16f", 0.2387, 0, 0]], "relaxed_in": "r²SCAN", "starting_structure": "a calculated one from the Alexandria database"}, "values": {"mean_charges_e": {"Pd": -0.96, "Au": -1.13, "Ga": 0.52}, "mean_basin_volumes_Å3": {"Pd": 20.6, "Au": 24.4, "Ga": 15.9}}, "ground_state": {"method": "r²SCAN", "program": "our DFT code", "energy_above_hull_meV_per_atom": 3, "magnetic_order": "none"}, "notes_on_the_results": {"notes": ["The remaining notes are on the crystal's structure and ground state.", "The crystal's relaxation began in space group Imma with 12 atoms in the primitive cell, and ended within 0.03 Å of the higher symmetry of space group I4_1/amd."]}, "run_times": {"this_property": ["Our DFT code, r²SCAN single point with Bader charges (12 atoms, 432 k-points): 29 s on 4 vCPUs (AMD EPYC)."]}}